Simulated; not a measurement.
{"formula": "Sc2NbFe9", "space_group": "R-3m", "property": "magnetocrystalline anisotropy and orbital moments", "method": {"name": "r²SCAN with spin–orbit coupling, in the projected form, by second variation, summed by tetrahedra, without the spins' canting", "program": "dft", "known_error": "On 20 ferromagnetic metals in our tests, given their measured structures and orders, it had the measured easy direction for 16 and the anisotropy constant within a factor of two for 10, but another order can reverse its sign. r²SCAN has no unique form for spins that can tilt. On 60 random magnets with small cells, in the DFT code but with smearing, older PAW data and coarser k-meshes, the spin–orbit part in its multicollinear form, which we trust less, differed from the projected form's by a median of 21%, and had the other sign for 6."}, "notes": ["The anisotropy is for 0 K, and includes the dipolar energy. We haven't tested the orbital moments against measurements.", "An element's sites are numbered as they come in the structure.", "The remaining notes are on the crystal's structure and ground state.", "r²SCAN puts the magnetic metals Cr, Fe and Co too low in energy beside many of their compounds, so one that has been made can seem unstable, most of all where that element is among its competing phases.", "r²SCAN can give a metal moments that are too large, or that the real one lacks, and can choose the wrong order."], "structure": {"cell": {"a": 4.905, "c": 23.915}, "sites": [["Sc", "6c", 0, 0, 0.1422], ["Nb", "3a", 0, 0, 0], ["Fe", "3b", 0, 0, 0.5], ["Fe", "6c", 0, 0, 0.333], ["Fe", "18h", 0.1661, 0.8339, 0.2505]], "relaxed_in": "r²SCAN", "starting_structure": "a calculated one from the Alexandria database"}, "values": {"anisotropy_constant_MJ_per_m3": -0.57, "anisotropy_energy_meV_per_magnetic_atom": -0.066, "easy_plane_at_right_angles_to": "c", "direction_is_clear_of_the_k_point_error": true, "field_that_turns_it_out_of_the_plane_T": 1.1, "spin_magnetisation_T": 1.26, "orbital_moments_μB": {"spins along c": {"Sc": -0.002, "Nb": -0.033, "Fe1": 0.033, "Fe2": 0.045, "Fe3": 0.041}, "spins along a": {"Sc": -0.004, "Nb": -0.027, "Fe1": 0.043, "Fe2": 0.044, "Fe3": 0.042}}}, "ground_state": {"method": "r²SCAN", "program": "dft", "energy_above_hull_meV_per_atom": 103, "magnetic_order": "ferrimagnetic"}, "notes_on_the_results": {"notes": ["Spin–orbit coupling is added to the collinear state by second variation. In r²SCAN the spin moments within atomic spheres are Sc −0.59, Nb −1.09, Fe1 2.39, Fe2 2.58, Fe3 2.54 μB. The magnetic atoms are taken to be those of Fe1, Fe2 and Fe3.", "The spins lie in the plane at right angles to c. Along c they cost 0.066 meV per magnetic atom more, so K = −0.57 MJ/m³, to within about 0.01 from the k-points and how they are summed.", "In meV per magnetic atom, the energy along a less that along c is made of −0.083 from spin–orbit coupling in second variation with smearing, −0.002 from removing the smearing and +0.019 from the dipolar fields between the atoms (without a sample's shape). Half the change in each element's spin–orbit energy is Sc −0.001, Nb +0.008, Fe −0.089. That splits what two elements cause together equally between them, and would add up to the first part if second order were exact.", "Orbital moments are means over a site's atoms, projected on orthogonalised (Löwdin) atomic orbitals, in second variation, and positive where parallel to the atom's spin.", "As a magnet it has no easy axis, and so no magnetic hardness.", "The dipolar part is summed over the spin density of the run without spin–orbit coupling. It leaves out each atom's field on itself, taking an atom to be all the points that lie nearest to it. With touching spheres as the atoms, it would be +0.020 meV per magnetic atom, in place of +0.019.", "In its projected form, r²SCAN sees the spin density only along the direction that is being tested, so a tilt of the spins away from that direction has no exchange field. Symmetry lets the spins cant when they lie along some of these directions. The projected form leaves out the energy of that canting, which can exceed the whole anisotropy, and reverse its sign.", "The finest k-mesh has 2,048 points. The directions' energies are summed on it by tetrahedra, which have no smearing but converge more slowly with the k-mesh. The density, the spin and orbital moments and the elements' shares have a Gaussian smearing of 0.1 eV. The PAW data and the cutoff, of 561 eV, are the defaults of the DFT code."]}, "run_times": {"this_property": ["r²SCAN single point (12 atoms, 256 k-points, spin-polarised): 35 s on 4 vCPUs (Intel Xeon).", "NumPy and SciPy, dipolar sum over the spin density: 9 s on 4 vCPUs (Intel Xeon).", "r²SCAN single point with force-theorem magnetic anisotropy, continued from the converged state (12 atoms, 256 k-points, 2,048-point k-mesh for the non-self-consistent bands, spin-polarised): 6.0 min on 4 vCPUs (Intel Xeon).", "Together these used 27 vCPU-minutes."]}}